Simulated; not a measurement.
{"formula": "La5Ni2Au5", "space_group": "C2/m", "property": "plasma frequency and Fermi velocity", "method": {"name": "r²SCAN", "program": "The DFT code and BoltzTraP2 26.3.1", "known_error": "In our tests on 28 metals, its plasma frequencies missed the measured ones by 13% in the median and were mostly too high, most of all in the magnets Fe and FeSn, at 1.7 and 2.6 times the measured."}, "notes": ["BoltzTraP2 interpolated the bands from 1497 irreducible k-points. The sums over the Fermi surface are at 300 K, without spin–orbit coupling. The plasma frequency is Drude's, unscreened. All electrons are taken to have one mean free path λ, which isn't calculated. Correlations that make electrons heavier are left out."], "values": {"plasma_frequency_eV": 2.99, "rms_fermi_velocity_1e5_m_per_s": 3.69, "resistivity_times_mean_free_path_1e-16_ohm_m2": 21.6, "lowest_plasma_frequency_eV": 2.35, "highest_plasma_frequency_eV": 3.52, "resistivity_times_mean_free_path_along_best_axis_1e-16_ohm_m2": 16.0, "resistivity_times_mean_free_path_along_worst_axis_1e-16_ohm_m2": 32.3}, "structure": {"cell": {"a": 16.739, "b": 4.026, "c": 11.945, "beta": 132.66}, "sites": [["La", "2a", 0, 0, 0], ["La", "4i", 0.1034, 0, 0.4049], ["La", "4i", 0.1949, 0, 0.8116], ["Ni", "4i", 0.3726, 0, 0.7476], ["Au", "2d", 0, 0.5, 0.5], ["Au", "4i", 0.2526, 0, 0.3246], ["Au", "4i", 0.4252, 0, 0.1363]], "relaxed_in": "r²SCAN", "starting_structure": "a calculated one from the Alexandria database"}, "ground_state": {"method": "r²SCAN", "program": "dft", "energy_above_hull_meV_per_atom": 43, "magnetic_order": "none"}, "notes_on_the_results": {"notes": ["The plasma frequency is 3.52 eV along b, 3.00 at 8° from [10−1] and 2.35 at 17° from [101], with a root mean square of 2.99. On their own k-mesh, these sums have 0.62 states per eV and atom at the Fermi level.", "The resistivity times λ is 16.0 × 10⁻¹⁶ Ω m² along b, 22.1 at 4° from [10−1] and 32.3 at 21° from [101], with a harmonic mean of 21.6."]}, "run_times": {"this_property": ["r²SCAN single point with band energies, 8 runs (12 atoms, 160 k-points): from 20 s (bands at 88 k-points) to 47 s (bands at 574 k-points) on 16 vCPUs (AMD EPYC), summing to 4.9 min.", "BoltzTraP2, band interpolation and Boltzmann transport, 4 runs (12 atoms, 8 bands): from 3 s (88 irreducible k-points) to 10 s (1,497 irreducible k-points) on 4 vCPUs (AMD EPYC), summing to 21 s.", "Together these used 80 vCPU-minutes."]}}